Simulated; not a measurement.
{"formula": "Ca2LaIr2", "space_group": "Immm", "property": "plasma frequency and Fermi velocity", "method": {"name": "r²SCAN", "program": "The DFT code and BoltzTraP2 26.3.1", "known_error": "In our tests on 28 metals, its plasma frequencies missed the measured ones by 13% in the median and were mostly too high, most of all in the magnets Fe and FeSn, at 1.7 and 2.6 times the measured."}, "notes": ["BoltzTraP2 interpolated the bands from 698 irreducible k-points. The sums over the Fermi surface are at 300 K, without spin–orbit coupling. The plasma frequency is Drude's, unscreened. All electrons are taken to have one mean free path λ, which isn't calculated. Correlations that make electrons heavier are left out."], "structure": {"cell": {"a": 4.432, "b": 6.127, "c": 8.96}, "sites": [["Ca", "4i", 0, 0, 0.3018], ["La", "2b", 0, 0.5, 0.5], ["Ir", "4g", 0, 0.2887, 0]], "relaxed_in": "r²SCAN", "starting_structure": "a calculated one from the Alexandria database"}, "values": {"plasma_frequency_eV": 3.58, "rms_fermi_velocity_1e5_m_per_s": 5.03, "resistivity_times_mean_free_path_1e-16_ohm_m2": 21.2, "lowest_plasma_frequency_eV": 2.69, "highest_plasma_frequency_eV": 4.62, "resistivity_times_mean_free_path_along_best_axis_1e-16_ohm_m2": 14.5, "resistivity_times_mean_free_path_along_worst_axis_1e-16_ohm_m2": 29.6}, "ground_state": {"method": "r²SCAN", "program": "dft", "energy_above_hull_meV_per_atom": 59, "magnetic_order": "none"}, "notes_on_the_results": {"notes": ["The plasma frequency is 4.62 eV along b, 3.13 along a and 2.69 along c, with a root mean square of 3.58. On their own k-mesh, these sums have 0.47 states per eV and atom at the Fermi level.", "The resistivity times λ is 14.5 × 10⁻¹⁶ Ω m² along b, 26.1 along a and 29.6 along c, with a harmonic mean of 21.2."]}, "run_times": {"this_property": ["r²SCAN single point with band energies (5 atoms, 576 k-points, bands at 106 k-points): 15 s on 4 vCPUs (AMD EPYC).", "r²SCAN single point with band energies, 4 runs (5 atoms, 576 k-points): from 9 s (bands at 283 k-points) to 11 s (bands at 320 k-points) on 16 vCPUs, summing to 39 s.", "BoltzTraP2, band interpolation and Boltzmann transport, 3 runs (5 atoms, 3 bands): from 6 s (283 irreducible k-points) to 11 s (698 irreducible k-points) on 4 vCPUs (AMD EPYC), summing to 25 s.", "Together these used 13 vCPU-minutes."]}}